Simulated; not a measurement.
{"formula": "Hf2Ir2Sn", "space_group": "P4/mbm", "property": "Mössbauer parameters", "of": {"nucleus": "193Ir"}, "method": {"name": "r²SCAN", "program": "dft", "known_error": "These runs use's own PAW data, which differ from the ground state's."}, "notes": ["Spin–orbit coupling is left out, which can move the gradients at and beside Hf, Ir and Sn. In our tests it moved some heavy elements' by next to nothing, and Bi's in Bi₂Se₃ by over half."], "values": {"sites": {"Ir": {"isomer_shift_mm_per_s": 1.26, "quadrupole_splitting_mm_per_s": -2.4, "Vzz_1e21_V_per_m2": -15.2, "asymmetry": 0.37, "Vzz_axis": "at right angles to c (towards a neighbouring Ir)"}}}, "structure": {"cell": {"a": 7.72, "c": 3.135}, "sites": [["Hf", "4g", 0.1601, 0.6601, 0], ["Ir", "4h", 0.3671, 0.8671, 0.5], ["Sn", "2b", 0, 0, 0.5]], "relaxed_in": "r²SCAN", "starting_structure": "a calculated one from the Open Quantum Materials Database"}, "ground_state": {"method": "r²SCAN", "program": "dft", "energy_above_hull_meV_per_atom": 60, "magnetic_order": "none"}, "notes_on_the_results": {"notes": ["The parameters are for atoms at rest. Velocities are for the γ ray of 73 keV. The splitting has the sign of eQVzz, for the ground level's tabulated quadrupole moment Q of +751 mb (Stone, IAEA, INDC(NDS)-0833, 2021).", "By Löwdin's projections in the DFT code, Ir's d orbitals hold 8.04 electrons, and dxy + dx²−y² − (dxz + dyz)/2 − dz² is −0.05, with z along the axis of Vzz. These counts move charge from anions to cations, so they compare only between sites with like neighbours, and to about 0.03 electron. A positive imbalance makes Vzz more positive, but uneven p orbitals, which aren't counted, often outweigh it.", "The isomer shift is against Ir metal, from the density at the nucleus by a straight line that is fitted to the measured shifts of 7 sites. So few sites make the known error itself unsure, and five of them are complex ions, which we calculated in salts of our own choice."]}, "run_times": {"this_property": ["r²SCAN single point with electric field gradients (10 atoms, 2,106 k-points): 1.7 min on 4 vCPUs (Intel Xeon).", "r²SCAN single point with electric field gradients on a coarser k-mesh as a check (10 atoms, 980 k-points): 49 s on 4 vCPUs (Intel Xeon).", "r²SCAN single point (10 atoms, 500 k-points): 23 s on 4 vCPUs (AMD EPYC).", "Together these used 11 vCPU-minutes."]}}